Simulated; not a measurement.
{"formula": "SrYCuSeS2", "space_group": "Cmcm", "property": "phonon spectrum", "method": {"name": "harmonic phonons by finite displacements in r²SCAN", "program": "Our DFT code for the forces and phonopy 4.13 for the interpolation, with our own scripts for the force constants and sums", "known_error": "In our tests of r²SCAN, 11 of 136 crystals with a measured structure had an imaginary mode, and in 7 crystals whose lowest mode was at 20i to 73i cm⁻¹, VASP's lay within 9 cm⁻¹ of it."}, "notes": ["The force constants are from frozen waves at 6 distinct wavevectors, on a superlattice that is at least 7 Å across.", "The LO–TO splitting is from Born charges and ε∞ found by perturbation theory in our DFT code with r²SCAN.", "The optical frequencies at Γ are without the shift of the longitudinal modes.", "The zone's boundary is listed only where a wave doubles the cell.", "The dispersion's lines are in the reciprocal axes of the conventional cell, and run from Γ up to the wave that doubles the primitive cell. A point with * is interpolated, which is least sure for the lowest branches, and can make a real mode imaginary. At ζ = 0 the longitudinal modes have their shift for that direction. On a superlattice under 10 Å across, a low mode with * can be off by half or more, as one was in our test of HfVGe.", "A negative frequency is an imaginary one.", "Wavevectors q are in the reciprocal axes of the conventional cell. After ≡ comes the shortest equivalent one.", "The remaining notes are on the crystal's structure and ground state.", "r²SCAN puts Cu's and Ag's filled d levels too high, so such a compound's gap is typically 0.6 to 1.1 eV too narrow, and can close."], "caution": "Some of these results are doubtful; see the notes after them.", "values": {"has_imaginary_modes": true, "most_imaginary_frequency_cm-1": -30, "most_imaginary_at": "q = (1, 0, 0) ≡ (0, 1, 0)", "highest_frequency_cm-1": 305, "optical_frequencies_at_gamma_cm-1": [49, 63, 70, 73, 79, 86, 104, 106, 108, 109, 111, 126, 128, 141, 158, 161, 162, 167, 174, 179, 191, 199, 205, 212, 217, 222, 246, 257, 262, 268, 271, 274, 285], "highest_longitudinal_frequency_at_gamma_cm-1": 305, "frequencies_at_zone_boundary_cm-1": {"q = (1, 0, 0) ≡ (0, 1, 0)": [-30, 48, 58, 71, 74, 74, 80, 81, 83, 84, 94, 97, 102, 109, 121, 127, 139, 161, 163, 164, 179, 181, 189, 192, 201, 208, 209, 216, 222, 237, 263, 264, 269, 276, 287, 292], "q = (0, 0, 1/2)": [12, 12, 40, 40, 65, 65, 85, 85, 96, 96, 107, 107, 116, 116, 122, 122, 139, 139, 162, 162, 175, 175, 198, 198, 202, 202, 215, 215, 257, 257, 259, 259, 273, 273, 283, 283], "q = (1, 0, 1/2) ≡ (0, 1, 1/2)": [46, 46, 67, 67, 71, 71, 76, 76, 87, 87, 99, 99, 102, 102, 117, 117, 145, 145, 162, 162, 184, 184, 192, 192, 204, 204, 214, 214, 237, 237, 265, 265, 272, 272, 287, 287], "q = (1/2, 1/2, 0)": [61, 62, 77, 77, 77, 92, 93, 96, 97, 104, 112, 113, 115, 127, 146, 150, 161, 162, 171, 176, 179, 185, 187, 196, 212, 220, 232, 233, 240, 254, 254, 261, 261, 263, 264, 274], "q = (1/2, 1/2, 1/2)": [62, 62, 77, 77, 93, 93, 95, 95, 101, 101, 111, 111, 119, 119, 141, 141, 163, 163, 174, 174, 185, 185, 191, 191, 215, 215, 236, 236, 242, 242, 260, 260, 263, 263, 269, 269]}, "dispersion_cm-1": {"(ζ, 0, 0)": {"ζ = 0": [0, 0, 0, 49, 63, 70, 73, 79, 87, 104, 106, 108, 110, 111, 126, 128, 141, 158, 161, 167, 169, 174, 179, 191, 199, 212, 217, 222, 246, 257, 262, 268, 271, 274, 285, 292], "ζ = 1/2*": [60, 63, 77, 77, 80, 89, 93, 96, 96, 106, 113, 113, 115, 132, 134, 161, 162, 162, 164, 177, 179, 185, 187, 196, 212, 220, 232, 232, 242, 253, 255, 258, 262, 263, 265, 274], "ζ = 1": [-30, 48, 58, 71, 74, 74, 80, 81, 83, 84, 94, 97, 102, 109, 121, 127, 139, 161, 163, 164, 179, 181, 189, 192, 201, 208, 209, 216, 222, 237, 263, 264, 269, 276, 287, 292]}, "(0, ζ, 0)": {"ζ = 0": [0, 0, 0, 49, 63, 70, 73, 79, 86, 104, 106, 108, 109, 115, 126, 128, 157, 161, 162, 163, 167, 174, 179, 199, 202, 205, 212, 217, 222, 246, 257, 268, 271, 274, 280, 305], "ζ = 1/2*": [-19, 37, 48, 50, 67, 71, 72, 80, 83, 100, 100, 106, 106, 109, 119, 134, 147, 161, 163, 165, 170, 179, 182, 199, 200, 207, 211, 216, 222, 241, 262, 265, 270, 273, 284, 300], "ζ = 1": [-30, 48, 58, 71, 74, 74, 80, 81, 83, 84, 94, 97, 102, 109, 121, 127, 139, 161, 163, 164, 179, 181, 189, 192, 201, 208, 209, 216, 222, 237, 263, 264, 269, 276, 287, 292]}, "(0, 0, ζ)": {"ζ = 0": [0, 0, 0, 54, 63, 70, 73, 79, 86, 104, 108, 109, 111, 112, 126, 130, 141, 158, 161, 162, 167, 174, 191, 199, 202, 205, 212, 217, 246, 256, 262, 268, 271, 274, 277, 285], "ζ = 1/4*": [-11, 21, 30, 47, 56, 73, 81, 82, 86, 105, 105, 109, 113, 114, 122, 134, 136, 146, 161, 162, 173, 174, 193, 200, 201, 204, 213, 216, 249, 257, 261, 265, 272, 273, 280, 285], "ζ = 7/24*": [-11, 25, 29, 49, 54, 72, 83, 83, 86, 104, 105, 108, 113, 114, 121, 134, 135, 145, 161, 162, 174, 174, 194, 200, 201, 204, 213, 216, 250, 257, 260, 264, 272, 273, 280, 284], "ζ = 1/2": [12, 12, 40, 40, 65, 65, 85, 85, 96, 96, 107, 107, 116, 116, 122, 122, 139, 139, 162, 162, 175, 175, 198, 198, 202, 202, 215, 215, 257, 257, 259, 259, 273, 273, 283, 283]}}, "density_of_states": {"bin_width_cm-1": 20, "percent_of_modes": [0, 1, 3, 10, 10, 13, 7, 4, 10, 8, 5, 7, 8, 11, 2, 0], "percent_imaginary": 0.1}, "mean_frequency_cm-1": null, "zero_point_energy_meV_per_atom": null, "vibrational_entropy_J_per_K_mol_atoms": null, "isochoric_heat_capacity_J_per_K_mol_atoms": null}, "structure": {"cell": {"a": 3.974, "b": 13.28, "c": 10.52}, "sites": [["Sr", "4c", 0, 0.2379, 0.25], ["Y", "4a", 0, 0, 0], ["Cu", "4c", 0, 0.5276, 0.25], ["Se", "4c", 0, 0.9156, 0.25], ["S", "8f", 0, 0.3689, 0.5734]], "relaxed_in": "r²SCAN", "starting_structure": "a calculated one from the Open Quantum Materials Database"}, "ground_state": {"method": "r²SCAN", "program": "our DFT code", "energy_above_hull_meV_per_atom": 16, "magnetic_order": "none"}, "notes_on_the_results": {"notes": ["There are imaginary modes at 1 of the 6 wavevectors that were calculated. The lowest calculated mode is 30i cm⁻¹ at the zone-boundary point q = (1, 0, 0) ≡ (0, 1, 0). It has 38% of its kinetic energy on Sr, 21% on Y, 19% on S, 11% on Cu and 11% on Se, and moves the atoms mostly along c. Sr moves furthest. So the crystal would distort at 0 K, unless zero-point motion prevents it. Heat can make such a structure stable, which harmonic phonons can't show.", "The sums over the modes don't count as values, since they need every mode to be real. With every imaginary mode, which is 0.1% of all, taken as a real one of the same size, the sums over the zone give a mean frequency of 162 cm⁻¹, a zero-point energy of 30.1 meV per atom, and at 298 K an entropy of 34.8 and a heat capacity of 23.5 J/(K·mol of atoms)."]}, "run_times": {"this_property": ["Our DFT code, r²SCAN single point (12 atoms, 96 k-points): 18 s on 4 vCPUs (AMD EPYC).", "Our DFT code, r²SCAN single point, 55 runs: from 8 s (12 atoms, 96 k-points) to 34 s (24 atoms, 48 k-points) on 16 vCPUs (AMD EPYC), summing to 19 min.", "Our DFT code, r²SCAN DFPT permittivity and Born charges with their ground state (12 atoms, 81 k-points, further k-points of its own for the field's response): 55 s on 16 vCPUs (AMD EPYC).", "phonopy, phonon spectrum and thermal properties from given force constants (12 atoms): 3 s on 4 vCPUs (AMD EPYC).", "phonopy, phonon density of states from given force constants (12 atoms): 2 s on 4 vCPUs (AMD EPYC).", "phonopy, phonon dispersion from given force constants (12 atoms): 1 s on 4 vCPUs (AMD EPYC).", "Together these used 5.4 vCPU-hours."]}}